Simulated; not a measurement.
{"formula": "La4Ti3O12", "space_group": "R-3", "property": "Seebeck coefficient against doping and temperature", "of": {"carriers": "holes"}, "method": {"name": "Boltzmann equation at a constant relaxation time, on r²SCAN's bands with spin–orbit coupling", "program": "The DFT code and BoltzTraP2 26.3.1", "known_error": "In our only tests with gaps over 1 eV in r²SCAN, on three oxides and TiCoSb, whose gaps reach 2.2 eV, it fell short of all 14 measured coefficients, typically by a third. Our checks add no k-points between the lines that a note describes, so a value can occasionally be off by several times what they show, above all where many bands cross near an edge, as in a supercell."}, "notes": ["Each mass is that of one parabolic band with as many holes and the same conductivity or Seebeck coefficient.", "The values without an axis are for grains of all orientations side by side.", "While one sign of carrier conducts, the coefficient depends on how the relaxation time changes with energy, and not on its length. The second set of values has scattering in proportion to the density of states, which in doped crystals missed measurements by more, nearly always falling short, and sometimes had the wrong sign.", "Doping only moves the Fermi level in the static crystal's bands, which is crude at 10²¹ per cm³. Phonon drag and polarons are left out, and whether the crystal can be so doped or so heated isn't calculated.", "The remaining notes are on the crystal's structure and ground state.", "In a wide-gap oxide of Ti, V, Nb, Ta, Mo or W, the gap in r²SCAN is typically 0 to 15% below the measured edge of absorption, by our tests."], "caution": "Some of these results are doubtful; see the notes after them.", "values": {"net_doping_per_cm3": [1e+18, 1e+19, 1e+20, 1e+21], "seebeck_coefficient_microvolt_per_K": {"300 K": [697, 499, 308, 143], "600 K": [788, 590, 392, 199], "900 K": [833, 634, 436, 240]}, "seebeck_coefficient_with_scattering_by_density_of_states_microvolt_per_K": {"300 K": [583, 386, 196, 65], "600 K": [709, 511, 314, 135], "900 K": [772, 574, 376, 185]}, "seebeck_coefficient_by_axis_microvolt_per_K": {"a": {"300 K": [729, 531, 337, 156], "600 K": [806, 607, 409, 214], "900 K": [849, 651, 453, 256]}, "c": {"300 K": [677, 480, 290, 132], "600 K": [774, 576, 378, 186], "900 K": [817, 619, 420, 224]}}, "conductivity_over_relaxation_time_1e18_per_ohm_m_s": {"300 K": [0.011, 0.11, 1.1, 9.2], "600 K": [0.0073, 0.073, 0.72, 6.5], "900 K": [0.0052, 0.052, 0.51, 4.8]}, "conductivity_over_relaxation_time_by_axis_1e18_per_ohm_m_s": {"a": {"300 K": [0.0063, 0.063, 0.63, 6.2], "600 K": [0.0049, 0.049, 0.49, 4.6], "900 K": [0.0038, 0.038, 0.38, 3.6]}, "c": {"300 K": [0.021, 0.21, 2.0, 15], "600 K": [0.012, 0.12, 1.2, 10], "900 K": [0.008, 0.079, 0.79, 7.2]}}, "fermi_level_below_the_valence_band_top_eV": {"300 K": [-0.14, -0.08, -0.01, 0.06], "600 K": [-0.35, -0.23, -0.11, 0.02], "900 K": [-0.59, -0.41, -0.23, -0.05]}, "conductivity_mass_in_electron_masses": {"300 K": [2.5, 2.5, 2.6, 3.1], "600 K": [3.9, 3.9, 3.9, 4.3], "900 K": [5.4, 5.4, 5.5, 5.9]}, "seebeck_mass_in_electron_masses": {"300 K": [4.8, 4.9, 5.1, 5.7], "600 K": [4.9, 4.9, 4.9, 4.8], "900 K": [4.6, 4.6, 4.6, 4.5]}, "highest_power_factor_over_relaxation_time_1e10_W_per_m_K2_s": {"300 K": 19, "600 K": 26, "900 K": 28}, "doping_at_that_power_factor_per_cm3": {"300 K": 8e+20, "600 K": 1e+21, "900 K": 1e+21}, "seebeck_coefficient_at_that_power_factor_microvolt_per_K": {"300 K": 156, "600 K": 199, "900 K": 240}, "gap_of_these_bands_eV": 3.42}, "structure": {"cell": {"a": 5.562, "c": 26.213}, "sites": [["La", "6c", 0, 0, 0.134], ["La", "6c", 0, 0, 0.2877], ["Ti", "3a", 0, 0, 0], ["Ti", "6c", 0, 0, 0.4245], ["O", "18f", -0.0011, 0.4408, 0.2921], ["O", "18f", 0.0056, 0.5697, 0.8778]], "relaxed_in": "r²SCAN", "starting_structure": "a measured one from the Crystallography Open Database"}, "ground_state": {"method": "r²SCAN", "program": "dft", "energy_above_hull_meV_per_atom": 9, "magnetic_order": "none"}, "notes_on_the_results": {"notes": ["The bands have a gap of 3.42 eV, against a gap of 3.44 eV without spin–orbit coupling. r²SCAN puts empty f bands too low and filled ones too high, so these results would be unreliable if the narrow f bands of La lay near a band edge, which this calculation doesn't tell.", "Within 0.3 eV of their top, the valence bands have maxima at Γ (one valley), at the zone-boundary point k = (0.5, 0, 0.5) (3 valleys, 0.05 eV lower), at Γ (one valley, 0.14 eV lower), at a point near k = (0.26, 0.05, 1.21) (6 valleys, 0.19 eV lower) and further off at other points. Here k is in the reciprocal axes of the conventional cell. Valleys with a barrier of under 15 meV between them count as one. Where two bands cross, the interpolation can make the crossing look like a valley.", "The sums count the calculated bands' states within 1.2 eV of the band edges, with BoltzTraP2's limit on the Fermi function's argument (fd._FD_XMAX) set to 60. For the second set, our script finds the mean squared velocity at each energy in bins of 0.005 meV, on up to eight randomly shifted k-meshes.", "BoltzTraP2 interpolated the bands from 482 k-points that symmetry leaves distinct, and misses further points near the edges by about 1 meV. The crystal's lattice planes lie up to 8.7 Å apart, so each k-point near a band edge was put on a line of 16 across the zone, at right angles to those planes. As a check, the sums were repeated with lines of half as many, and with a Fourier series that is smoother from one line to the next, each time with other random shifts. That changes the given tables of Seebeck coefficients and conductivities by 2% or less, with a coefficient's size taken as at least 86 μV/K and at most 500.", "The highest power factor is sought among the dopings of 10¹⁷ to 10²¹ per cm³ that give the coefficient the carriers' own sign, and leave the Fermi level within 0.5 eV of the gap. At 600 and 900 K it is still rising at one of those limits."]}, "run_times": {"this_property": ["r²SCAN+SOC single point with band energies, 5 runs (19 atoms, 49 k-points): from 18 s (bands at 3 k-points) to 8.5 min (bands at 146 k-points) on 16 vCPUs, summing to 21 min.", "BoltzTraP2, band interpolation and Boltzmann transport, 3 runs (19 atoms, 23 bands): from 33 s (254 irreducible k-points) to 48 s (482 irreducible k-points) on 4 vCPUs (AMD EPYC), summing to 1.9 min.", "BoltzTraP2, band interpolation and search for valleys (19 atoms, 23 bands, 195 irreducible k-points): 4 s on 4 vCPUs (AMD EPYC).", "Together these used 5.7 vCPU-hours."]}}